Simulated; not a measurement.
{"formula": "VP2O6", "space_group": "C2/c", "property": "refractive index and optical absorption", "method": {"name": "r²SCAN+U by independent particles, moved to HSE06's gap, without excitons, local fields, phonons or spin–orbit coupling", "program": "dft", "known_error": "We have no test on magnets, and in our tests on 54 other crystals with direct gaps over 1.2 eV, it missed the refractive index measured below the gap by 3% on average."}, "notes": ["In a magnet one shift for all transitions is crude, and those within an ion's own shell, which colour many such crystals, are missing.", "The onsets share the error of HSE06's gap. In our tests on seven magnetic oxides of Ti or V, HSE06's gap was 0.9 to 2.2 eV wider than the measured one.", "The remaining notes are on the crystal's structure and ground state.", "In our tests on oxides, the gap in r²SCAN with a U missed measured ones by 0.5 eV on average, and was about as often too wide as too narrow.", "r²SCAN+U can choose the wrong magnetic order, or give one to a crystal that really has none."], "caution": "The crystal's structure or ground state is in some doubt; see the notes after the results.", "structure": {"cell": {"a": 9.903, "b": 8.915, "c": 4.987, "beta": 107.14}, "sites": [["V", "4e", 0, 0.1018, 0.25], ["P", "8f", 0.21, 0.4094, 0.2341], ["O", "8f", 0.1314, 0.0757, 0.6728], ["O", "8f", 0.1481, 0.2576, 0.1941], ["O", "8f", 0.1476, 0.4973, 0.4519]], "relaxed_in": "r²SCAN+U (U = 1 eV on V)", "starting_structure": "a calculated one from the Alexandria database"}, "values": {"refractive_index_at_long_wavelengths": 1.68, "electronic_permittivity": 2.82, "refractive_index_at_589_nm": 1.69, "refractive_index_at_589_nm_by_polarisation": {"at 12° from c": 1.67, "at 29° from a": 1.7, "along b": 1.71}, "birefringence_at_long_wavelengths": 0.033, "birefringence_at_589_nm": 0.035, "abbe_number": 59, "onset_of_direct_absorption_at_1_per_μm_eV": 4.71, "onset_above_band_gap_eV": 0.55, "onset_of_direct_absorption_at_10_per_μm_eV": 5.67, "direct_absorption_at_589_nm_per_μm": 0, "efficiency_of_an_ideal_solar_cell_0.5_μm_thick_by_direct_absorption_percent": 0.0}, "ground_state": {"method": "r²SCAN+U", "program": "dft", "energy_above_hull_meV_per_atom": 16, "magnetic_order": "antiferromagnetic"}, "notes_on_the_results": {"notes": ["Every transition is moved up by 0.96 eV, which makes the least direct gap 4.16 eV, as in HSE06. That is also its band gap.", "The transition across r²SCAN+U's least direct gap is weak: its Kane energy 2|p|²/m is 0.02 eV, as a mean over polarisations. That is summed over the 3 transitions within about 0.03 eV of the lowest. No transition at that point up to 3.0 eV higher has a mean Kane energy of 1 eV.", "Direct absorption that is under 1 per μm, but can still matter in a thick piece, begins at the least direct gap of 4.16 eV.", "Some polarisation reaches 1 per μm at 4.69 eV, and at 4.82 eV all of them do, a spread of 0.13 eV. The first polarisation lies at 48° from c and the last at 26° from c, 73° apart.", "Up to 11 eV, the mean ε₂, smoothed, has a peak of 0.95 at 5.8 eV.", "The remaining notes are on the crystal's structure and ground state.", "Learned potentials relaxed some other structures of this formula and put them higher, and DFT didn't calculate them, so one may still be lower."]}, "run_times": {"this_property": ["HSE06 single point with band energies (36 atoms, 16 k-points, bands at 4 k-points, spin-polarised): 61 s on 16 vCPUs (AMD EPYC).", "r²SCAN+U single point with independent-particle optics, 2 runs (36 atoms, 96 k-points, spin-polarised): 57 s (1 k-point for the optics, 74 empty bands) and 45 min (116 empty bands) on 16 vCPUs (AMD EPYC).", "Together these used 13 vCPU-hours."]}}